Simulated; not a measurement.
{"property": "capture of carriers at a defect's level", "host": "wurtzite AlN", "formula": "AlN", "space_group": "P6_3mc", "defect": "Hf on a site of Al", "symbol": "Hf_Al", "level": "(0/-1)", "series": ["Capture at the levels of Hf_Al in wurtzite AlN", "Capture at the (0/-1) level of Hf_Al in wurtzite AlN, alone and with a neighbouring defect", "Capture at the (0/-1) level of defects on a site of Al in wurtzite AlN", "Capture at the (0/-1) level of Hf on a cation's site, in several hosts"], "method": "Every value is calculated by DFT, and not measured, in our plane-wave PAW DFT code. Each is under its method's name: the screened hybrid HSE06; DD-r²SCAN, which is r²SCAN with a share of 1/ε∞ = 0.236 of unscreened exact exchange; the middle-range hybrid HISS; or plain r²SCAN, whose gap is too narrow. The cell has 160 sites, on r²SCAN's lattice, with one mean-value k-point and smooth cutoffs centred on 480 eV (HSE06 and HISS) and 510 eV (DD-r²SCAN and r²SCAN). Each charge's start came from a search of many sites, shapes and spins in r²SCAN and HSE06, on an earlier build. HSE06 relaxed those starts. To find two states that a downhill path joins, one charge's structure is then given the other charge and relaxed. Each method relaxed both states at those spins, and followed each along the line through the minima, with closed shells kept unpolarised. Lower electronic states were searched for at both minima's structures, and not at the other points. The points take a looser SCF tolerance than the default, which moved a test's energy by under 0.2 meV. Where the carrier leaves its orbital on the defect, the difference of the two curves is extended as a straight line. Levels have Kumagai and Oba's correction (Phys. Rev. B 89, 195205), and count from that method's own band edges. The ions beyond the cell are added, as a second vibration that a point charge displaces, to the relaxation energies, Huang–Rhys factors, light, barriers and cross-sections. Cross-sections follow Alkauskas, Yan and Van de Walle (Phys. Rev. B 90, 075202), on each method's anharmonic curves. All take HSE06's electron–phonon coupling with the bands within 26 meV of the edge, uncorrected for the cell's charge, and a point charge's Sommerfeld factor at HSE06's harmonic mean mass. That analysis is by our own code. There is no spin–orbit coupling, dispersion term, vibrational entropy or narrowing of the gap by vibrations.", "lab_check": {"result": "This kind missed most of the marks that were set before it was compared with measurements. Only its levels passed. The figures are HSE06's, mostly for Si, Ge and GaN, and no gate oxide or silicon nitride was checked.", "levels": "Passed in HSE06 and DD-r²SCAN, and missed in the other two. 55 of 57 were found, and missed by 0.13 eV on average (10% of the gap), and by up to 0.67. DD-r²SCAN's missed by 0.13, HISS's by 0.18 and r²SCAN's by 0.28. Differences within a host missed by 0.14 eV, which is 90% of their mean size, though those over 0.2 eV had the right sign in 93% of pairs. The only three in oxides (Ga₂O₃ and ZnO) were all about 0.4 eV too shallow (34 to 71% of their depth). HSE06's gaps of GaN and AlN are 8% too narrow, and the other hybrids' 5 to 16% too wide. Oxides' gaps may be further off.", "relaxation_energies": "Missed. 20 were too large by 0.17 eV on average (53% of the measured mean), as an offset and not a factor, and the other hybrids' were larger still. In GaN about 0.07 eV of that comes from how the measured ones are defined. Changes within a host were good to 28%, and those over 0.1 eV had the right sign in 96% of pairs. Ten phonon energies were 37% too low, largely as they leave out the ions beyond the cell.", "light": "Missed. All 16 energies were too low, by 0.45 eV on average (17%; DD-r²SCAN's missed by 12% and HISS's by 11%) and by up to 1.3 in ZnO, though changes over 0.2 eV within a host all had the right sign. Ten widths in GaN were within 11% on average, but their order was unreliable.", "cross_sections": "Missed badly. 30 of 44 got a value. The 16 that release under three times their relaxation energy were off by a median factor of 10, and by up to 10⁵. The other 14 were off by a median factor of about 6,000, and by up to 10¹⁰ or more, nearly all too low, as were all 7 at attractive centres.", "barriers": "Missed. The cross-sections' own had a value for only 11, which missed by 0.02 eV on average, or as much as their size. Of the 16 classical barriers on the curves, 8 were under 0.1 eV, and the rest were 0.12 to 2.3 eV. So a high barrier or a small cross-section here doesn't show that the real capture is slow."}, "known_error": "A random sample, of 69 levels of 25 defects, was repeated in HSE06 in a cell about twice as large, at one k-point. In gaps over 2 eV the levels moved by 0.3% of the gap on average, the relaxation energies by 1.5% of their mean and the barriers by 5% of theirs. In narrower gaps those were 1.3%, 7% and 27%, the last mostly in a few cases. Cross-sections typically moved under twofold, but at worst by over 10⁵ (in Ge). By the later, fuller set of those repeats, about one in nine distances between the minima, and one in seven Huang–Rhys factors, moved by 10% or more. Searching 26 crossings in all coordinates changed their barriers by about 20% of their mean, and lowered 5 by over 0.1 eV. In a small cell, VASP's HSE06 repeated 172 sums of the two relaxation energies to 0.3% of their mean in the wider gaps, and to 0.5% in the narrower. In one more it ended in another electronic state, and was 55% higher. A barrier that rests on an extended curve is rough. Searching 61 defects again, with three times the random moves, found a lower state at 7 of their 183 stable charges (4%).", "definitions": "Q is the mass-weighted distance along the straight line from the higher charge's minimum (x = 0) to the lower's (x = 1). A charge's relaxation energy is its energy at the other's structure above its own minimum. Its phonon energy is from the cell's curvature along Q about that minimum, and its Huang–Rhys factor counts the phonons in its relaxation. A barrier on the curves is the least classical energy at which the two states meet, with the carrier at its band's edge. Tunnelling or a crossing off the line can make a real activation energy far lower, and a repulsive centre's field adds to it. Marcus's is (released − λ)²/4λ, for the mean relaxation energy λ, where the two are within twofold. A capture is inverted if it releases more than the final charge's relaxation energy. Light's energies are vertical ones, between the level and that band's edge. They're given where they lie in the gap and both charges keep the carrier on the defect, and don't show that it glows. A width is at half height, for a Gaussian. It takes one vibration along the line for all those in the cell, and so is narrower than they would give wherever soft and stiff ones both take part. A cross-section is for direct capture by many phonons alone, into one final structure, and is the coefficient over √(3kT/m), with the density-of-states mass. It leaves out capture through excited or hydrogen-like states, other vibrations, Auger capture and light, so a real one can be far larger. The carrier is taken to be in its band, though many oxides trap holes by themselves. A host's atom between the sites, with an empty site beside it, has sometimes just swung aside by about 1 Å, with its bonds whole. A small v is a vacancy.", "notes_with_values_in_HSE06_unless_they_name_another_method": ["Some of these results are doubtful; see the notes after them."], "band_gap_eV": {"HSE06": 5.59, "DD-r²SCAN": 6.65, "HISS": 6.62, "r²SCAN": 4.91}, "level_above_valence_band_eV": {"HSE06": 5.44, "DD-r²SCAN": 5.98, "HISS": 6.01, "r²SCAN": 4.88}, "distance_between_the_minima_u½Å": {"HSE06": 2.23, "DD-r²SCAN": 2.44, "HISS": 2.38, "r²SCAN": 2.32}, "longest_move_of_an_atom_Å": {"HSE06": 0.13, "DD-r²SCAN": 0.15, "HISS": 0.15, "r²SCAN": 0.14}, "part_of_each_relaxation_energy_from_ions_beyond_the_cell_eV": 0.2, "states": [{"charge": 0, "net_spin_μB": 1, "structure_in_HSE06": "One Hf lies on a 4-fold site of Al, with 5 N at 2.03 to 2.93 Å.", "relaxation_energy_eV": {"HSE06": 0.93, "DD-r²SCAN": 1.0, "HISS": 0.98, "r²SCAN": 0.96}, "phonon_energy_meV": {"HSE06": 35, "DD-r²SCAN": 33, "HISS": 34, "r²SCAN": 34}, "Huang_Rhys_factor": {"HSE06": 23.0, "DD-r²SCAN": 26.0, "HISS": 25.0, "r²SCAN": 24.0}}, {"charge": -1, "net_spin_μB": 2, "structure_in_HSE06": "One Hf lies on a 4-fold site of Al, with 5 N at 2.06 to 2.80 Å.", "relaxation_energy_eV": {"HSE06": 0.79, "DD-r²SCAN": 0.86, "HISS": 0.85, "r²SCAN": 0.79}, "phonon_energy_meV": {"HSE06": 35, "DD-r²SCAN": 33, "HISS": 34, "r²SCAN": 34}, "Huang_Rhys_factor": {"HSE06": 19.0, "DD-r²SCAN": 22.0, "HISS": 21.0, "r²SCAN": 19.0}}], "electron_capture": {"reaction": "Hf_Al(0) + e⁻ → Hf_Al(-1)", "centre": "neutral", "energy_released_eV": {"HSE06": 0.15, "DD-r²SCAN": 0.66, "HISS": 0.61, "r²SCAN": 0.02}, "barrier_on_the_curves_eV": {"DD-r²SCAN": 0.02, "HISS": 0.02}, "Marcus's_barrier_eV": {"HSE06": 0.14, "DD-r²SCAN": 0.02, "HISS": 0.03, "r²SCAN": 0.21}, "absorbed_light_that_frees_the_carrier_eV": {"HSE06": 1.08, "DD-r²SCAN": 1.67, "HISS": 1.59, "r²SCAN": 0.99}, "direct_multiphonon_cross_section_at_300_K_cm²": {"HSE06": 4.3e-17, "DD-r²SCAN": 1e-14, "HISS": 7.8e-15, "r²SCAN": 2.6e-18}, "its_range_among_the_hybrids_in_decades": 2.4, "in_HSE06": {"coupling_eV_per_u½Å": 0.046, "coupling_taken_at": "Hf_Al(-1)", "Sommerfeld_factor_at_300_K": 1.0, "coefficient_at_300_K_cm³_per_s": 9.2e-10, "cross_section_cm²": {"150 K": 5.3e-18, "450 K": 1.2e-16}, "its_activation_energy_near_300_K_eV": 0.07}}, "hole_capture": {"reaction": "Hf_Al(-1) + h⁺ → Hf_Al(0)", "centre": "attractive", "energy_released_eV": {"HSE06": 5.44, "DD-r²SCAN": 5.98, "HISS": 6.01, "r²SCAN": 4.88}, "barrier_rests_on_an_extended_curve_in": "HSE06, DD-r²SCAN, HISS and r²SCAN", "barrier_on_the_curves_eV": {"HSE06": "over 2.5", "DD-r²SCAN": "over 2.5", "HISS": "over 2.5", "r²SCAN": "over 2.5"}, "Marcus's_barrier_eV": {"HSE06": "over 2.5", "DD-r²SCAN": "over 2.5", "HISS": "over 2.5", "r²SCAN": "over 2.5"}, "emitted_light_eV": {"HSE06": 4.51, "DD-r²SCAN": 4.98, "HISS": 5.03, "r²SCAN": 3.92}, "its_width_at_0_K_eV": {"HSE06": 0.52, "DD-r²SCAN": 0.52, "HISS": 0.52, "r²SCAN": 0.52}, "doubts_on_the_cross_section": "In HSE06 the capture releases over three times its relaxation energy, where one vibration gives far too little, and other routes usually take over. An attractive centre often captures much faster through its hydrogen-like states.", "direct_multiphonon_cross_section_at_300_K_cm²": {"HSE06": "under 1e-24", "DD-r²SCAN": "under 1e-24", "HISS": "under 1e-24", "r²SCAN": "under 1e-24"}, "in_HSE06": {"coupling_eV_per_u½Å": 0.0036, "coupling_taken_at": "Hf_Al(0)", "Sommerfeld_factor_at_300_K": 16.0}}, "agreement_between_methods": {"the_level_lies": {"in the gap's upper half": "HSE06, DD-r²SCAN, HISS and r²SCAN"}, "the_lower_barrier_on_the_curves_is": {"the electron's": "HSE06, DD-r²SCAN, HISS and r²SCAN"}, "the_electron's_capture_is": {"not inverted": "HSE06, DD-r²SCAN, HISS and r²SCAN"}, "the_hole's_capture_is": {"inverted": "HSE06, DD-r²SCAN, HISS and r²SCAN"}, "range_of_λ_among_the_hybrids_as_percent_of_its_mean": 9}, "atoms_in_HSE06": {"orbital_that_takes_the_carrier": "By Löwdin's projections at x = 0.5 and one k-point, which can make like atoms differ, it has 56% on Hf1 (mostly d), and 3% on the half of the atoms that is furthest from the defect.", "bonds_and_near_distances_that_change_most_Å_from_0_to_-1": ["N5–Hf1 2.931 → 2.804", "N3–Hf1 2.099 → 2.193", "N4–Hf1 2.121 → 2.184", "Al1–N2 1.864 → 1.808", "Al2–N1 1.864 → 1.809", "N1–Hf1 2.029 → 2.064"], "columns": "atom | place at x = 0, in Å from the defect's middle | move to x = 1, in Å | moments at x = 0 and 1, in μB | Bader charges likewise", "nearest_atoms": ["Hf1 | 0.00 0.00 0.00 | -0.05 0.03 -0.12 | 0.34 0.73 | 2.03 1.66", "N1 | -1.59 -1.10 -0.62 | -0.04 -0.12 0.04 | 0.03 0.08 | -2.34 -2.41", "N2 | 0.15 1.93 -0.62 | 0.08 0.10 0.04 | 0.03 0.08 | -2.34 -2.41", "N3 | 0.14 -0.08 2.09 | -0.02 0.01 -0.03 | 0.04 0.04 | -2.33 -2.37", "N4 | 1.78 -1.03 -0.52 | 0.02 -0.02 -0.02 | 0.03 0.04 | -2.34 -2.38", "N5 | 0.11 -0.06 -2.93 | 0.03 -0.01 0.01 | 0.00 0.03 | -2.48 -2.52", "Al1 | 1.70 2.69 0.08 | 0.05 0.03 0.03 | 0.01 0.02 | 2.48 2.48", "Al2 | -1.48 -2.82 0.07 | 0.00 -0.06 0.03 | 0.01 0.02 | 2.48 2.48"]}, "curves_in_HSE06": {"columns": "x | Q in u½Å | the cell's energy in eV above its own minimum, of Hf_Al(0) | of Hf_Al(-1). Brackets mark a point that the curve leaves out, as one charge's electrons are changing their state there or before it, and a dash one that wasn't obtained.", "points": ["-1.91 | -4.27 | 2.593 | –", "-1.40 | -3.12 | 1.397 | –", "-0.91 | -2.04 | 0.598 | –", "-0.44 | -0.98 | 0.139 | (0.886)", "0.00 | 0.00 | 0.000 | 0.586", "0.25 | 0.56 | 0.045 | 0.352", "0.50 | 1.12 | 0.182 | 0.164", "0.75 | 1.67 | 0.410 | 0.043", "1.00 | 2.23 | 0.727 | 0.000", "1.46 | 3.25 | 1.513 | 0.156", "1.89 | 4.21 | (2.462) | 0.614", "2.32 | 5.18 | – | 1.411", "2.77 | 6.18 | – | 2.609"]}, "host_crystal": {"primitive_cell_Å": ["3.1071 0.0000 0.0000", "-1.5536 2.6908 0.0000", "0.0000 0.0000 4.9789"], "supercell_matrix": [[-4, 0, 0], [1, -2, 2], [2, 5, 0]], "nearest_image_Å": 12.4, "means_over_directions_in_r²SCAN": {"optical_permittivity": 4.24, "static_permittivity": 8.23, "mean_longitudinal_optical_phonon_meV": 113}, "masses_of_one_band_and_valley_in_HSE06": {"electron": {"density_of_states": 0.3, "harmonic_mean": 0.3}, "hole": {"density_of_states": 1.6, "harmonic_mean": 0.64}}}, "notes_on_the_results": {"notes_with_values_in_HSE06_unless_they_name_another_method": ["In the search for starts Hf_Al(-1) had another spin within 0.1 eV, so its spin is undecided."]}, "run_times": ["HSE06 relaxation and search for lower electronic states in our DFT code, 3 runs (160 atoms): 20 to 25 s each on one H100.", "HSE06 in our DFT code: both charges' relaxations, the points of both curves, and the searches for lower electronic states (160 atoms): 187 s on one H100.", "HSE06 relaxation of the perfect supercell, and band edges in the primitive cell, in our DFT code (160 atoms): 16 s on one H200.", "HSE06 electron–phonon couplings with the band edges in our DFT code (160 atoms): 102 s on one H100.", "DD-r²SCAN in our DFT code: both charges' relaxations, the points of both curves, and the searches for lower electronic states (160 atoms): 200 s on one H100.", "DD-r²SCAN relaxation of the perfect supercell, and band edges in the primitive cell, in our DFT code (160 atoms): 17 s on one H200.", "HISS in our DFT code: both charges' relaxations, the points of both curves, and the searches for lower electronic states (160 atoms): 246 s on one H100.", "HISS relaxation of the perfect supercell, and band edges in the primitive cell, in our DFT code (160 atoms): 34 s on one H200.", "r²SCAN in our DFT code: both charges' relaxations, the points of both curves, and the searches for lower electronic states (160 atoms): 719 s on 32 vCPUs (AMD EPYC 9755).", "r²SCAN relaxation of the perfect supercell, and band edges in the primitive cell, in our DFT code (160 atoms): 12 s on one H200."]}